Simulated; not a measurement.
{"formula": "TlNpSbO6", "space_group": "Imma", "property": "Mössbauer parameters", "of": {"nucleus": "121Sb"}, "method": {"name": "r²SCAN", "program": "dft", "known_error": "In our tests its isomer shifts missed 16 measured ones by 0.5 mm/s on average, and its quadrupole couplings missed 83 measured ones of various elements, three of them Sb's, by 10% in the median."}, "notes": ["The parameters are for atoms at rest. Velocities are for the γ ray of 37.13 keV. They are calculated without the U, on the structure and in the magnetic order that r²SCAN+U gave. The coupling is eQVzz, for the ground level's tabulated quadrupole moment Q of −543 mb (Stone, IAEA, INDC(NDS)-0833, 2021).", "The hyperfine field rests on the calculated magnetic order, leaves out its orbital and dipolar parts, and isn't given as a value. At Sb in Pd₂MnSb it was 15% too large (Phys. Rev. C 13, OSTI 7362589).", "The isomer shift is against InSb, from the density at the nucleus by a straight line that is fitted to the measured shifts of 16 sites. In our tests that line put InSb itself at +0.47 mm/s, and not at zero. How well it ranks similar crystals hasn't been tested.", "Spin–orbit coupling is left out, which can move the gradients at and beside Tl, Np and Sb. In our tests it moved some heavy elements' by next to nothing, and Bi's in Bi₂Se₃ by over half.", "The gradients are those of the magnetic state, whose order, uneven filling of the orbitals or slight distortion can give a site a gradient or an asymmetry that the structure's symmetry forbids.", "The remaining notes are on the crystal's structure and ground state.", "The ground state's moments on neptunium are the spins alone, without the orbital moments that spin–orbit coupling brings. The real moments on neptunium, and their order, may be quite different, or they may vanish.", "With spin–orbit coupling a gap in r²SCAN+U is usually too narrow, so it needn't be nearer the real one than the gap without.", "r²SCAN+U can choose the wrong magnetic order, or give one to a crystal that really has none."], "caution": "The crystal's structure or ground state is in some doubt; see the notes after the results.", "structure": {"cell": {"a": 7.317, "b": 7.823, "c": 10.697}, "sites": [["Tl", "4e", 0, 0.25, 0.5657], ["Np", "4a", 0, 0, 0], ["Sb", "4c", 0.25, 0.25, 0.25], ["O", "4e", 0, 0.25, 0.3172], ["O", "4e", 0, 0.25, 0.9338], ["O", "16j", 0.1984, 0.07, 0.1242]], "relaxed_in": "r²SCAN+U (U = 1 eV on Np)", "starting_structure": "a calculated one from the Alexandria database"}, "values": {"sites": {"Sb": {"isomer_shift_mm_per_s": 8.34, "quadrupole_coupling_mm_per_s": 1.27, "Vzz_1e21_V_per_m2": -2.89, "asymmetry": 0.47, "Vzz_axis": "towards a neighbouring O", "contact_hyperfine_field_T": null}}}, "ground_state": {"method": "r²SCAN+U", "program": "dft", "energy_above_hull_meV_per_atom": 43, "magnetic_order": "antiferromagnetic"}, "notes_on_the_results": {"notes": ["At Sb the calculation gives a contact hyperfine field of zero.", "By Löwdin's projections, Sb's valence shell holds 0.97 s and 1.73 p electrons, of which the p orbital along the axis of Vzz holds 0.58 electrons, and the two across it 0.58 each on average. These counts move charge from anions to cations, so they compare only between sites with like neighbours, and to about 0.03 electron. In our tests an imbalance of under 0.2 electron followed the gradient poorly. In a few test crystals an s electron was worth about −19 mm/s of shift, and a p electron +1.", "The remaining notes are on the crystal's structure and ground state.", "The electrons with a U may settle in several states, and this is the lowest that a search found in this cell."]}, "run_times": {"this_property": ["r²SCAN single point (18 atoms, 45 k-points, spin-polarised): 46 s on 4 vCPUs (Intel Xeon).", "r²SCAN single point, 2 runs (18 atoms, 5×5×5 k-mesh, spin-polarised): 36 to 64 s each on 16 vCPUs (Intel Xeon).", "r²SCAN single point with electric field gradients (18 atoms, 5×5×5 k-mesh, spin-polarised): 40 s on 16 vCPUs (Intel Xeon).", "Together these used 40 vCPU-minutes."]}}